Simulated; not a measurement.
{"formula": "Rb4Ce3ThS8", "space_group": "R-3m", "property": "relaxed structure and formation energy", "method": {"name": "r²SCAN+rVV10", "program": "our DFT code"}, "notes": ["A learned potential took the relaxation's first steps, and DFT finished it. No distortion of lower symmetry was looked for, except any that an order of spins or orbitals brings, so the crystal may be unstable against one.", "The values with spin–orbit coupling rest on a further run, with no atom moved and the spins started along c. All the others leave it out. In our tests on ThN and ThTe, the coupling raised the formation energy by 0.01 eV per atom in our DFT code, but by 0.06 and 0.03 in VASP.", "The hull is built from a list of measured and predicted phases of these elements, in the same method. Most of those were relaxed by a learned potential and then loosely by DFT, which in a few left the potential's cell as it was.", "In our tests the cohesive energies of Th to Cm missed by up to 1 eV per atom.", "The states at the Fermi level are averaged over about 0.1 eV.", "A label such as Rb1 counts that element's sites, in the structure's order.", "The formation energy is relative to bcc Rb, fcc Ce, fcc Th and orthorhombic S₈.", "Our list of phases has no other structure of this formula, so none was compared.", "r²SCAN leaves the 4f electron of trivalent Ce at the Fermi level, which can make an insulator a metal. A partly filled 4f shell has several states in r²SCAN, and a calculation can end in one that is up to 0.1 eV per atom above the lowest.", "Thorium has no stable isotope, so this crystal is radioactive.", "r²SCAN+rVV10 can give a metal moments that are too large, or that the real one lacks, and can choose the wrong order.", "The moment on Ce is the spin alone, without the orbital moment, which opposes the spin and is usually larger."], "caution": "Some of these results are doubtful; see the notes after them.", "structure": {"cell": {"a": 8.438, "c": 22.826}, "sites": [["Rb", "3a", 0, 0, 0], ["Rb", "9e", 0.5, 0, 0], ["Ce", "9d", 0.5, 0, 0.5], ["Th", "3b", 0, 0, 0.5], ["S", "6c", 0, 0, 0.2337], ["S", "18h", 0.1626, 0.8374, 0.567]], "relaxed_in": "r²SCAN+rVV10", "before_relaxation": {"source": "a calculated one from the Alexandria database", "space_group": "R-3m", "cell": {"a": 8.453, "c": 23.133}, "sites": [["Rb", "3a", 0, 0, 0], ["Rb", "9e", 0.5, 0, 0], ["Ce", "9d", 0.5, 0, 0.5], ["Th", "3b", 0, 0, 0.5], ["S", "6c", 0, 0, 0.2324], ["S", "18h", 0.1633, 0.8367, 0.5658]]}}, "values": {"formation_energy_eV_per_atom": -2.075, "energy_above_hull_meV_per_atom": 17, "cohesive_energy_eV_per_atom": 5.03, "band_gap_eV": 0.0, "states_at_fermi_level_per_eV_per_atom": 0.64, "unenhanced_sommerfeld_coefficient_mJ_per_K2_per_mol_of_atoms": 1.51, "density_g_per_cm3": 4.43, "volume_Å3_per_atom": 29.32, "magnetic_order": "antiferromagnetic", "kind_of_order_is_decided_in_this_method": false, "net_moment_μB_per_formula_unit": 0.0, "formation_energy_with_spin_orbit_eV_per_atom": -2.074, "band_gap_with_spin_orbit_eV": 0.0, "dimensions_of_bonding": 3, "is_polar": false, "nearest_neighbours_Å": {"Th–S": 2.83, "Ce–S": 2.88, "Rb–S": 3.31}, "neighbours": {"Rb1": "6 S at 3.38 Å [RbS₆ octahedron, angles 80 to 100°]", "Rb2": "6 S (4 at 3.31 and 2 at 3.33 Å) [RbS₆ octahedron, angles 77 to 103°]", "Ce": "6 S (2 at 2.88 and 4 at 2.90 Å) [CeS₆ octahedron, angles 84 to 96°]", "Th": "6 S at 2.83 Å [ThS₆ octahedron, angles 86 to 94°]", "S1": "3 Ce at 2.88 Å and 3 Rb at 3.33 Å", "S2": "1 Th at 2.83 Å, 2 Ce at 2.90 Å and 3 Rb (2 at 3.31 and 1 at 3.38 Å)"}, "lowest_mixture_of_other_formulas": [{"formula": "RbCeS2", "space_group": "R-3m", "share_of_atoms": 0.75, "formation_energy_eV_per_atom": -2.128, "structure_is_from": "the Materials Project"}, {"formula": "Rb2ThS3", "space_group": "C2/m", "share_of_atoms": 0.188, "formation_energy_eV_per_atom": -1.954, "structure_is_from": "Alexandria"}, {"formula": "ThS", "space_group": "Fm-3m", "share_of_atoms": 0.062, "formation_energy_eV_per_atom": -2.076, "structure_is_from": "the Materials Project"}], "energy_above_that_mixture_meV_per_atom": 17}, "notes_on_the_results": {"notes": ["Through its 6 S, Ce shares edges with 4 Ce and 2 Th. Through its 6 S, Th shares edges with 6 Ce. That count leaves out Rb.", "The magnetic order is undecided, since the states that were compared may fill their orbitals differently.", "Its Fermi level lies about 0.3 eV above a gap of about 0.5 eV, with 4 electrons between them for every 64 atoms."], "on_the_method": {"known_error": "On compounds with a large volume per atom in our tests, it missed measured formation enthalpies by 0.06 eV per atom and volumes by 1.7% on average. Its competing phases and elements may have used any of our builds. Put on one zero, their energies agreed within 0.13 meV per atom in nine of ten, but about one magnetic run in fifty ended in another state."}}, "run_times": {"relaxation_and_ground_state": ["The learned potential PET-MAD, first guess at the structure, which DFT may not use (16 atoms): 10 s on 4 vCPUs (AMD EPYC).", "Our DFT code, r²SCAN+rVV10 single point (16 atoms, 25 k-points, spin-polarised): 3.6 min on 4 vCPUs (Intel Xeon).", "Our DFT code, r²SCAN+rVV10 single point, 11 runs (spin-polarised): from 35 s (16 atoms, 128 k-points, light settings) to 11 min (64 atoms, 64 k-points, light settings) on 16 vCPUs, summing to 31 min.", "Our DFT code, r²SCAN+rVV10 single point, 2 runs (spin-polarised): 20 min (32 atoms, 256 k-points) and 29 min (64 atoms, 128 k-points) on 32 vCPUs.", "Our DFT code, r²SCAN+rVV10 relaxation, 3 runs (16 atoms, spin-polarised, 5 steps): from 3.5 min (108 k-points) to 15 min (8×8×8 k-mesh) on 16 vCPUs, summing to 24 min.", "Our DFT code, r²SCAN+rVV10 single point (16 atoms, 108 k-points, light settings): 9 s on 16 vCPUs (Intel Xeon).", "Our DFT code, r²SCAN+rVV10 single point, with its SCF unconverged, 2 runs (spin-polarised): 1.8 min (16 atoms, 108 k-points, light settings) and 7.2 min (32 atoms, 256 k-points) on 16 vCPUs (AMD EPYC).", "Our DFT code, r²SCAN+rVV10 single point with band energies (64 atoms, 128 k-points, bands at 42 k-points, spin-polarised): 50 min on 32 vCPUs (Intel Xeon).", "Our DFT code, r²SCAN+rVV10 single point with density of states (64 atoms, 12 k-points, 96-point k-mesh for the density of states, spin-polarised): 5.7 min on 16 vCPUs (AMD EPYC).", "Our DFT code, r²SCAN+rVV10+SOC single point with density of states (64 atoms, 12 k-points, 96-point k-mesh for the density of states): 7.9 h on 16 vCPUs (Intel Xeon).", "Together these used 199 vCPU-hours."]}}